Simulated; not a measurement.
{"formula": "KPdPuSe3", "space_group": "Cmcm", "property": "band gap", "method": {"name": "HSE06, without phonons or spin–orbit coupling", "program": "dft", "known_error": "In our tests HSE06 left no gap in two magnets that are measured to have one of about 1 eV or more."}, "notes": ["The calculation keeps the crystal's symmetry, so it could miss a gap that needs orbitals or charges to order, or atoms to pair.", "Spin–orbit coupling, which is left out, can open a gap in a partly filled 4d or 5d shell.", "The remaining notes are on the crystal's structure and ground state.", "A partly filled 5f shell has several states in r²SCAN, and a calculation can end in one that is up to 0.1 eV per atom above the lowest, with another gap and another ranking of the magnetic orders.", "r²SCAN puts the filled 5f levels of plutonium too high and the empty ones too low, which can close a gap.", "r²SCAN+rVV10 can give a metal moments that are too large, or that the real one lacks, and can choose the wrong order."], "caution": "The crystal's structure or ground state is in some doubt; see the notes after the results.", "structure": {"cell": {"a": 4.015, "b": 14.55, "c": 10.595}, "sites": [["K", "4c", 0, 0.251, 0.25], ["Pd", "4c", 0, 0.5345, 0.25], ["Pu", "4a", 0, 0, 0], ["Se", "4c", 0, 0.9312, 0.25], ["Se", "8f", 0, 0.3671, 0.5514]], "relaxed_in": "r²SCAN+rVV10", "starting_structure": "a calculated one from the Alexandria database"}, "values": {"band_gap_eV": 0.0}, "ground_state": {"method": "r²SCAN+rVV10", "program": "dft", "energy_above_hull_meV_per_atom": 75, "band_gap_eV": 0.0, "band_gap_with_spin_orbit_eV": 0.0, "magnetic_order": "antiferromagnetic"}, "notes_on_the_results": {"notes": ["The remaining notes are on the crystal's structure and ground state.", "The ground state's moments on plutonium are the spins alone, without the orbital moments that spin–orbit coupling brings. The real moments on plutonium, and their order, may be quite different, or they may vanish.", "Spin–orbit coupling takes the ground state's density of states at the Fermi level from 0.42 to 0.56 per eV per atom."]}, "run_times": {"this_property": ["HSE06 single point with band energies (24 atoms, 24 k-points, bands at 7 k-points, spin-polarised): 2.0 h on 32 vCPUs (Intel Xeon).", "PBEsol+U single point, 3 runs (24 atoms, 6 k-points, spin-polarised): 46 s to 5.1 min each on 4 vCPUs (Intel Xeon), summing to 9.3 min.", "PBEsol+U search for the lowest filling of the orbitals (24 atoms, 6 k-points, spin-polarised, light settings): 18 min on 4 vCPUs (Intel Xeon).", "HSE06 single point with band energies, with its SCF unconverged, 2 runs (24 atoms, 24 k-points, bands at 7 k-points, spin-polarised): 15 to 20 min each on 32 vCPUs (Intel Xeon).", "Together these used 84 vCPU-hours."]}}